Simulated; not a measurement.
{"formula": "AgCd2GaSe4", "space_group": "Pmn2_1", "property": "orbital make-up of the electronic states", "method": {"name": "r²SCAN+rVV10, with Löwdin's projections of the states", "program": "our DFT code", "known_error": "In our tests on 61 crystals, our DFT code and VASP agreed within 0.05 eV on a centre and 1 point on a share nine times in ten, but another choice of orbitals often changes a share by 10 to 60% of itself, and typically moves a centre by 0.1 eV, or by 0.3 for an early metal's d and 0.7 for a metal's p."}, "notes": ["Our DFT code projects the states on free atoms' orbitals, made orthogonal by Löwdin's method, and our own script averages over energy, so counts and shares are approximate.", "A shell's centre is the mean energy of the middle 80% of its filled states, over all its element's atoms, and its marks are the means around their 10% and 90% points. Its count includes its share of the bonds, so a formally empty shell has one too.", "In our tests against measurement (in arXiv:1505.05245 and arXiv:2007.11150), r²SCAN put the d states of Zn and Cd 1.6 to 3.2 eV too high.", "Energies are from the valence-band top, and states are counted down to −12 eV, or −17 for Cd 4d, Ga 4s, Ga 4p and Se 4p. A shell may have gaps between its marks, so its centre is a mean and needn't be a level. Weight in a distant band can pull a mark far out, and the centre too.", "The shares of the highest filled and the lowest empty state are means over any states that are degenerate with them. Those within 0.3 eV can differ, since a flatter band nearby can outweigh that state.", "These states are calculated without spin–orbit coupling, which would split Se 4p.", "The remaining notes are on the crystal's structure and ground state.", "r²SCAN+rVV10 puts Cu's and Ag's filled d levels too high, so such a compound's gap is typically 0.6 to 1.1 eV too narrow, and can close."], "caution": "Some of these results are doubtful; see the notes after them.", "structure": {"cell": {"a": 8.481, "b": 7.217, "c": 6.912}, "sites": [["Ag", "2a", 0, 0.1579, 0], ["Cd", "4b", 0.2466, 0.3252, 0.495], ["Ga", "2a", 0, 0.8228, 0.4997], ["Se", "2a", 0, 0.1367, 0.6183], ["Se", "2a", 0, 0.822, 0.1513], ["Se", "4b", 0.2369, 0.6744, 0.6128]], "relaxed_in": "r²SCAN+rVV10", "starting_structure": "a calculated one from the Open Quantum Materials Database"}, "values": {"filled_shells": {"Ag 4d": {"electrons_per_atom": 9.9, "centre_eV": -2.92, "lower_mark_eV": -3.9, "upper_mark_eV": -1.0}, "Cd 4d": {"electrons_per_atom": 10.0, "centre_eV": -8.18, "lower_mark_eV": -8.4, "upper_mark_eV": -7.9}, "Ga 4s": {"electrons_per_atom": 1.0, "centre_eV": -7.61, "lower_mark_eV": -13.5, "upper_mark_eV": -4.9}, "Ga 4p": {"electrons_per_atom": 1.7, "centre_eV": null, "lower_mark_eV": null, "upper_mark_eV": -1.8}, "Se 4p": {"electrons_per_atom": 4.9, "centre_eV": -2.48, "lower_mark_eV": -5.1, "upper_mark_eV": -0.6}}, "shares_within_0.3_eV_of_the_valence_band_top_percent": {"Se 4p": 78, "Ag 4d": 16, "Cd 4d": 2, "the rest": 3}, "shares_within_0.3_eV_of_the_conduction_band_bottom_percent": {"Se 4p": 12, "Ga 4s": 12, "Ag 4d": 1, "the rest": 75}, "shares_of_the_highest_filled_state_percent": {"Se 4p": 81, "Ag 4d": 15, "Cd 4d": 2, "the rest": 2}, "shares_of_the_lowest_empty_state_percent": {"Ga 4s": 13, "Se 4p": 4, "the rest": 83}}, "ground_state": {"method": "r²SCAN+rVV10", "program": "our DFT code", "energy_above_hull_meV_per_atom": 2, "magnetic_order": "none"}, "notes_on_the_results": {"notes": ["Part of Ga 4p lies far down, among the s bands, which pull its lower mark down to −12.8 eV, and can pull its centre too, which comes out at −6.07 eV, so neither is given as a value.", "At the conduction-band bottom the band is so light that few k-points lie near it, so the shares within 0.3 eV of it may be off by 10 points.", "The rest of the states lies in shells that aren't named, such as most elements' outer s, or in no orbital, as between the atoms. At the conduction-band bottom it is so large that the named shells are a poor description. Most metals' empty p shells aren't projected on, so their neighbours' counts and shares take in part of that weight."]}, "run_times": {"this_property": ["Our DFT code, r²SCAN+rVV10 single point with density of states (16 atoms, 80 k-points, 448-point k-mesh for the density of states): 1.7 min on 16 vCPUs (AMD EPYC)."]}}